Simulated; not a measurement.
{"material": "amorphous Sn₇₀Mg₃₀ oxide", "family": "amorphous oxide semiconductors", "design": {"base": "Sn", "second": "Mg", "second_percent": 30, "third": null, "third_percent": 0, "fourth": null, "fourth_percent": 0}, "nominal_atomic_percent": {"Mg": 11.11, "O": 62.96, "Sn": 25.93}, "method": "One cell of this glass, which learned potentials quenched from the melt and DFT then relaxed. One cell's values scatter about the glass's. Springs kept the hot anions from pairing. So fast a quench leaves more disorder than a real glass has, and the composition may really crystallise or unmix. VASP then calculated the cells in r²SCAN+rVV10 at one k-point, without spin. A cell counts as relaxed if no force is over 0.15 eV/Å. A learned potential proposes how the ions follow a strain or a field, and directions in which it slides are pinned. That can leave one cell's modulus a fifth too high. The moduli are Voigt's averages, an upper bound. Neighbours are counted within 1.32 times the cation's usual distance to its three nearest anions, and their means are over the cations. The mean bond length averages each kind of bond's median. The formation energy is from the elements' crystals and molecules, whose runs had their own cutoff and k-meshes, with no correction. The electrons' responses are plain r²SCAN's. The spectrum is of independent electrons on a finer mesh, with the empty bands raised by HSE06's shift. Tauc's line is fitted where α is 30,000 to 200,000 per cm, and no gap is given where it ends well below the cells' lowest transitions. The index is at 633 nm, from ε∞ in a finite field, with that spectrum's dispersion.", "check_against_measurements": {"summary": "Against measurements on dense films and bulk glasses of oxides and oxynitrides, this method's mean error, and its root-mean-square error in a change, were: density 1% low and 5% (45 cases); Young's modulus 18% low and 21% (29 cases); index 1% high and 3% (34 cases); dielectric constant κ 3% low and 37% (76 cases); Tauc gap 13% low and 23% (31 cases, and 1 with no value). Over amorphous materials of all sorts, they were 1% high and 2% for 50 bond lengths, and 1% high and 13% for 53 coordination numbers. No formation energy or thermal conductivity was compared.", "properties": {"density": {"bar": "met", "least_change_taken_as_resolved": "12%"}, "Young's modulus": {"bar": "missed, with an error in a change of 21% (23% among films), against a bar of 11% and 64% for predicting no change", "least_change_taken_as_resolved": "26%"}, "refractive index": {"bar": "missed, with an error in a change of 4.1% among films, against a bar of 3.5% and 19% for predicting no change", "least_change_taken_as_resolved": "7%"}, "dielectric constant κ": {"bar": "missed, with an error in a change of 37% (45% among films), against a bar of 15% and 90% for predicting no change", "least_change_taken_as_resolved": "57%"}, "mean bond length": {"bar": "missed, with an error in a change of 2.7% among films, against a bar of 2% and 22% for predicting no change", "least_change_taken_as_resolved": "4%"}, "mean coordination number": {"bar": "missed, with an error in a change of 13% (15% among films), against a bar of 10% and 69% for predicting no change", "least_change_taken_as_resolved": "17%"}}}, "atoms_in_the_cell": {"Mg": 11, "O": 63, "Sn": 26}, "density_g_per_cm3": 5.782, "youngs_modulus_gpa": 137.892, "mean_coordination": 5.757, "mean_bond_length_angstrom": 2.068, "formation_energy_ev_per_atom": -2.028, "bulk_modulus_gpa": 123.265, "shear_modulus_gpa": 52.488, "failures": [], "structure_from_the_learned_potential": {"cubic_cell_side_angstrom": 10.787, "positions_angstrom": {"Mg": [[4.091, 1.852, 2.35], [9.865, 10.665, 1.461], [4.024, 9.467, 0.973], [7.455, 6.147, 8.704], [9.713, 1.358, 5.065], [6.74, 2.053, 5.263], [5.345, 7.385, 3.124], [0.805, 7.476, 1.222], [1.047, 5.008, 9.698], [1.724, 2.374, 4.542], [4.417, 5.872, 7.937]], "O": [[3.507, 6.414, 3.3], [1.694, 7.692, 6.841], [5.108, 9.486, 2.964], [2.296, 2.983, 1.187], [2.405, 2.787, 6.335], [9.74, 9.946, 10.433], [0.764, 9.44, 8.384], [6.239, 6.293, 7.273], [3.896, 3.534, 3.533], [2.735, 6.032, 9.139], [0.246, 5.028, 7.754], [4.466, 4.868, 1.018], [5.163, 10.056, 10.19], [5.264, 3.047, 6.078], [7.422, 4.242, 9.103], [5.516, 6.093, 9.785], [1.848, 3.165, 9.062], [7.148, 3.59, 0.727], [6.12, 6.262, 4.515], [9.027, 1.837, 0.973], [1.08, 5.911, 5.063], [3.086, 0.378, 1.26], [2.339, 9.02, 4.321], [9.084, 10.066, 7.993], [0.679, 1.19, 10.67], [1.965, 5.855, 0.925], [7.555, 8.784, 4.877], [6.312, 9.346, 7.445], [0.617, 9.318, 1.846], [5.882, 0.305, 4.898], [5.091, 7.728, 1.129], [3.08, 0.892, 3.83], [7.498, 1.279, 9.534], [10.66, 3.152, 5.376], [6.077, 1.351, 2.128], [3.183, 10.359, 6.514], [4.546, 8.222, 5.347], [0.639, 0.292, 4.782], [9.814, 2.361, 8.609], [10.39, 6.702, 2.735], [10.423, 8.477, 5.517], [0.294, 7.232, 9.928], [0.286, 1.274, 2.608], [0.54, 0.907, 7.244], [1.166, 3.916, 3.137], [4.744, 2.232, 10.761], [3.778, 5.561, 6.05], [10.357, 4.109, 0.004], [9.084, 7.106, 7.767], [9.43, 3.775, 2.693], [7.991, 7.512, 10.056], [5.467, 0.992, 7.717], [7.239, 10.086, 1.148], [6.719, 3.576, 3.989], [9.165, 6.108, 5.078], [7.44, 7.441, 2.543], [8.977, 9.712, 2.988], [3.175, 0.85, 8.741], [8.169, 1.293, 3.761], [8.207, 1.451, 6.367], [4.525, 3.947, 8.601], [2.697, 8.277, 0.09], [3.902, 8.209, 8.38]], "Sn": [[1.104, 9.834, 6.271], [5.129, 4.576, 4.831], [9.143, 7.896, 3.823], [6.2, 0.786, 0.167], [2.614, 1.739, 10.43], [9.58, 8.413, 9.184], [7.692, 2.768, 2.476], [6.38, 7.698, 6.015], [7.011, 8.139, 0.791], [3.971, 2.431, 7.49], [10.51, 0.47, 9.035], [10.586, 6.62, 6.521], [2.79, 7.031, 5.109], [1.586, 10.554, 2.954], [0.633, 3.06, 7.344], [8.685, 3.094, 10.094], [5.638, 4.092, 10.245], [4.137, 10.128, 4.714], [3.815, 6.541, 0.049], [2.005, 7.924, 8.944], [2.852, 4.715, 2.302], [7.4, 0.29, 7.655], [0.154, 2.85, 1.455], [10.42, 4.959, 3.954], [7.052, 10.367, 3.353], [4.47, 10.069, 8.204]]}}, "structure_relaxed_by_dft": {"cubic_cell_side_angstrom": 10.78, "positions_angstrom": {"Mg": [[4.098, 1.848, 2.356], [9.873, 10.659, 1.461], [4.017, 9.456, 0.972], [7.459, 6.133, 8.689], [9.711, 1.362, 5.042], [6.738, 2.064, 5.256], [5.349, 7.377, 3.12], [0.807, 7.472, 1.219], [1.044, 5.006, 9.693], [1.74, 2.397, 4.534], [4.413, 5.859, 7.93]], "O": [[3.503, 6.407, 3.297], [1.692, 7.69, 6.84], [5.105, 9.482, 2.968], [2.288, 2.982, 1.186], [2.399, 2.783, 6.334], [9.722, 9.935, 10.436], [0.761, 9.435, 8.387], [6.231, 6.274, 7.268], [3.884, 3.531, 3.534], [2.734, 6.028, 9.13], [0.241, 5.023, 7.746], [4.461, 4.859, 1.018], [5.151, 10.041, 10.172], [5.254, 3.045, 6.074], [7.416, 4.23, 9.09], [5.52, 6.088, 9.781], [1.849, 3.163, 9.057], [7.153, 3.633, 0.737], [6.113, 6.261, 4.513], [9.015, 1.834, 0.97], [1.082, 5.908, 5.058], [3.095, 0.378, 1.261], [2.341, 9.009, 4.319], [9.069, 10.059, 7.991], [0.685, 1.171, 10.665], [1.959, 5.847, 0.916], [7.55, 8.774, 4.865], [6.307, 9.338, 7.435], [0.618, 9.312, 1.854], [5.888, 0.306, 4.906], [5.08, 7.718, 1.135], [3.085, 0.896, 3.835], [7.49, 1.279, 9.53], [10.657, 3.155, 5.362], [6.079, 1.353, 2.123], [3.179, 10.36, 6.511], [4.546, 8.224, 5.362], [0.641, 0.293, 4.778], [9.802, 2.352, 8.609], [10.393, 6.698, 2.736], [10.416, 8.475, 5.512], [0.288, 7.222, 9.918], [0.287, 1.276, 2.609], [0.542, 0.906, 7.245], [1.166, 3.926, 3.128], [4.746, 2.228, 10.75], [3.77, 5.562, 6.048], [10.346, 4.103, 10.777], [9.074, 7.106, 7.753], [9.424, 3.776, 2.689], [7.986, 7.502, 10.041], [5.464, 0.998, 7.715], [7.211, 10.056, 1.145], [6.704, 3.583, 3.977], [9.155, 6.1, 5.077], [7.45, 7.416, 2.532], [8.976, 9.718, 2.988], [3.167, 0.838, 8.742], [8.158, 1.304, 3.758], [8.21, 1.453, 6.354], [4.521, 3.941, 8.6], [2.687, 8.27, 0.092], [3.895, 8.204, 8.378]], "Sn": [[1.105, 9.833, 6.269], [5.121, 4.577, 4.825], [9.144, 7.898, 3.818], [6.192, 0.77, 0.165], [2.615, 1.739, 10.425], [9.571, 8.409, 9.177], [7.685, 2.778, 2.47], [6.382, 7.689, 6.018], [6.999, 8.111, 0.784], [3.963, 2.428, 7.488], [10.501, 0.462, 9.035], [10.581, 6.617, 6.515], [2.789, 7.036, 5.108], [1.59, 10.549, 2.958], [0.627, 3.053, 7.342], [8.678, 3.088, 10.089], [5.637, 4.085, 10.244], [4.142, 10.126, 4.717], [3.813, 6.534, 0.045], [1.997, 7.919, 8.943], [2.85, 4.712, 2.293], [7.392, 0.296, 7.643], [0.155, 2.854, 1.457], [10.409, 4.954, 3.955], [7.051, 10.364, 3.351], [4.466, 10.062, 8.194]]}}, "run_times": ["melt and quench on the learned potential PET-MAD-S 1.6 (with VASP's single points, to correct its pressure), 6 runs (100 to 102 atoms): 2,322 to 5,974 s each on 16 vCPUs (AMD EPYC, Intel Xeon).", "r²SCAN+rVV10 relaxation in VASP, 6 runs (100 to 102 atoms): 325 to 858 s each on 16 vCPUs (AMD EPYC, Intel Xeon).", "r²SCAN response to a field in VASP, 4 runs (100 atoms): 2,004 to 2,391 s each on 16 vCPUs (AMD EPYC).", "r²SCAN+rVV10 force constants in VASP, 4 runs (100 atoms): 577 to 2,865 s each on 16 vCPUs (AMD EPYC, Intel Xeon).", "r²SCAN+rVV10 elastic constants in VASP, 6 runs (100 to 102 atoms): 1,086 to 1,720 s each on 16 vCPUs (AMD EPYC, Intel Xeon).", "HSE06 levels in VASP, 4 runs (100 atoms): 173 to 721 s each on 16 vCPUs (AMD EPYC, Intel Xeon).", "r²SCAN optical spectrum in VASP, 4 runs (100 atoms): 1,073 to 3,554 s each on 16 vCPUs (AMD EPYC, Intel Xeon)."]}